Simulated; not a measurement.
{"formula": "PtGe", "space_group": "Pnma", "property": "relaxed structure and ground state", "method": {"name": "r²SCAN-L", "program": "VASP 6.6.1", "in_general": "The crystal is relaxed with density functional theory in VASP, a plane-wave PAW code, using r²SCAN-L, a meta-GGA functional that takes the density's Laplacian in place of the orbitals' kinetic energy, with spin. DFT starts from a learned potential's guess (PET-MAD or PET-OMat) where that lies near the starting structure, and from the starting structure too where the guess goes far. A few collinear magnetic orders are tried wherever a moment survives, and the relaxation keeps the starting symmetry unless such an order lowers it. All this is at 0 K, for perfectly ordered crystals, without zero-point energy, spin–orbit coupling, a Hubbard U or long-range dispersion forces. VASP gives the energies, forces and stresses, and our own optimiser moves the atoms and the cell, with the stress corrected for the finite cutoff. With moments it converges badly in VASP at these settings. In our tests on 16 small magnets a tenth of its runs failed, and only four crystals had a result after four or more hours on 16 CPUs. Four elements that it doesn't take here converged in it to energies that seem too low by over 0.1 eV per atom, and a compound could do the same.", "caveats": ["In our tests this functional took one or more elements, which it isn't run on, to energies that seem too low by over 0.1 eV per atom. A compound could do the same."]}, "structure": {"cell": {"a": 5.834, "b": 3.741, "c": 6.157}, "sites": [["Pt", "4c", 0.0022, 0.25, 0.1951], ["Ge", "4c", 0.311, 0.25, 0.9124]], "relaxed_in": "r²SCAN-L", "starting_structure": "a measured one from the Crystallography Open Database", "before_relaxation": {"space_group": "Pnma", "cell": {"a": 5.719, "b": 3.697, "c": 6.084}, "sites": [["Pt", "4c", 0.0005, 0.25, 0.1908], ["Ge", "4c", 0.315, 0.25, 0.91]]}}, "values": {"volume_Å3_per_atom": 16.8, "density_g_per_cm3": 13.23, "formation_energy_eV_per_atom": -0.411, "band_gap_eV": 0.0, "magnetic_order": "none"}, "measured": ["Measured at an unlisted temperature: a = 5.719 Å, b = 3.697 Å and c = 6.084 Å (Graeber et al., Acta Crystallographica B 29, 1991, 1973; COD 2107071). The relaxed volume is 4.5% larger. In the measured cell, the relaxed fractional coordinates put every atom within 0.03 Å of its measured place."], "notes_on_the_results": {"notes": ["Relaxed PtGe: space group Pnma, 8 atoms in the primitive cell, 16.80 Å³ per atom, 13.23 g/cm³", "Neighbours: Pt has 6 Ge at 2.51 to 2.70 Å and 4 Pt (2 at 2.99 and 2 at 3.04 Å). Ge has 6 Pt at 2.51 to 2.70 Å. The shortest Ge–Ge distance is 3.09 Å.", "Formation energy: −0.411 eV per atom, from fcc Pt (space group Fm-3m) and Ge (space group Fd-3m).", "Magnetism: no moments. No lower state came from starting with parallel spins.", "Band gap (r²SCAN-L): none, so it is a metal. Its electrons could fill whole bands, but these overlap the next by at least 1.47 eV. The density of states at the Fermi level, averaged over about 0.1 eV, is 0.26 per eV per atom."]}, "run_times": {"this_calculation": ["VASP, r²SCAN-L single point, 2 runs (8 atoms, light settings): 2.2 min (200 k-points) and 2.9 min (54 k-points, spin-polarised) on 4 vCPUs.", "VASP, r²SCAN-L single point, 2 runs (8 atoms): 2.2 min (200 k-points, spin-polarised, light settings) and 3.0 min (350 k-points) on 16 vCPUs (AMD EPYC).", "The learned potential PET-OMat, finite-difference Hessian to precondition DFT's relaxation, 2 runs (8 atoms): 10 to 13 s each on 4 vCPUs (AMD EPYC).", "VASP, r²SCAN-L relaxation, 2 runs (8 atoms, 4 steps): 6.0 min (350 k-points) and 6.3 min (144 k-points) on 16 vCPUs (AMD EPYC).", "VASP, r²SCAN-L single point with band energies (8 atoms, 320 k-points, bands at 176 k-points): 4.6 min on 16 vCPUs (AMD EPYC).", "Together these used 6.2 vCPU-hours."]}}